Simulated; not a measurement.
{"formula": "Fr2NaYbCl6", "space_group": "Fm-3m", "property": "magnetic ground state among collinear orders", "method": {"name": "r²SCAN+rVV10", "program": "dft", "known_error": "On compounds of Ce, Yb and the actinides in our tests, it told rightly whether a magnet has a net moment or is an antiferromagnet in 29 of 41, and gave moments to 30 of 43 that have no magnetic order."}, "notes": ["The moments are spins alone, and a site's is that within a sphere whose radius is about 0.4 of its atom's shortest bond.", "The values with spin–orbit coupling rest on a further run, with no atom moved and the spins started along c. All the others leave it out.", "Nearly all the compounds of Fr from which the hull is built are copies of like elements' compounds, so a missing competing phase is likelier than usual.", "r²SCAN binds trivalent Yb too weakly, by about 0.6 eV for each Yb atom beyond its usual error, and divalent YbCl₂ by 0.4, in our tests against measurement. It also puts Yb's filled 4f levels too high, which narrows the gap of a compound of divalent Yb or closes it.", "Beside the open 4f shell of trivalent Ce, Eu or Yb, the gap in r²SCAN+rVV10 usually opens at the 4f levels, and was 4 to 8 times too narrow in our tests on five oxides."], "caution": "Some of these results are doubtful; see the notes after them.", "structure": {"cell": {"a": 10.636}, "sites": [["Fr", "8c", 0.25, 0.25, 0.25], ["Na", "4a", 0, 0, 0], ["Yb", "4b", 0.5, 0.5, 0.5], ["Cl", "24e", 0.2568, 0, 0]], "relaxed_in": "r²SCAN+rVV10", "starting_structure": "a guess, made by putting other elements into another crystal's structure, with its cell estimated from like compounds, by learned potentials and a fit to DFT's volumes"}, "values": {"magnetic_order": "antiferromagnetic", "kind_of_order_is_decided_in_this_method": false, "net_moment_μB_per_formula_unit": 0.0, "site_moments_μB": {"Yb": [0.89, -0.89]}, "with_spin_orbit": {"sizes_of_spin_moments_μB": {"Yb": 0.82}}, "without_it_on_the_same_k_points": {"sizes_of_spin_moments_μB": {"Yb": 0.89}}, "list_of_orders_from_another_structure_or_filling": [{"order": "the ground state's order (spins opposed in all of the Yb–Yb pairs at 7.50 Å)", "energy_meV_per_magnetic_atom": -0.5}, {"order": "spins opposed in 1/3 of the Yb–Yb pairs at 7.50 Å", "energy_meV_per_magnetic_atom": -0.1}, {"order": "parallel spins", "energy_meV_per_magnetic_atom": 0}]}, "ground_state": {"method": "r²SCAN+rVV10", "program": "dft", "energy_above_hull_meV_per_atom": 0}, "notes_on_the_results": {"notes": ["By their coarse meshes of k-points, the list's energies can be several meV off.", "The runs in the list of orders had another structure, spin state or filling of the orbitals than the ground state, so their energies don't measure the coupling of its spins.", "The magnetic order is undecided, since the lowest states are too close to rank with confidence. One of them has a net moment of 1.0 μB per formula unit, and the values are for another. Spins are opposed in half of the Yb–Yb pairs at 7.52 Å and in all at 10.64 Å. The spins form alternating (111) layers, 6.1 Å apart. With its spins parallel, the net moment is 1.00 μB per formula unit, which counts the spin outside the spheres too. The spins lie 7.5 Å or more apart and hardly couple, so they would be paramagnetic at all but the lowest temperatures.", "This is the lowest state found from 11 collinear starts. The list's distances and energies, per Yb, are from rougher runs with fewer k-points, on one structure close to the final one. With the two compared states relaxed and with the full k-points, this state lies 0.6 meV per Yb below parallel spins. In the rougher runs, an opposed order at −0.5 meV per Yb has a gap in r²SCAN+rVV10 that is 0.10 eV wider than parallel spins'.", "Parallel spins gain 375 meV per Yb on leaving the crystal's symmetry, under which the electrons share a degenerate level's orbitals equally. That comes from filling some of those orbitals rather than others, together with the distortion, and mostly from the filling if the atoms hardly move. The comparison of the orders allows for it.", "Spin–orbit coupling, which the search of orders leaves out, splits an f shell's levels by itself, so the real crystal may gain nothing by distorting.", "A distortion to a lower symmetry strains the crystal by up to 0.5%, which is averaged out in the structure that is given."]}}